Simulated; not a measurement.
{"subject": "Diffusion of N as an interstitial along the Σ5 (210)[001] symmetric tilt boundary of NiSi2 (fluorite)", "series": ["Interstitials diffusing along the Σ5 (210)[001] symmetric tilt boundary of NiSi2 (fluorite), in which the moving element changes", "Diffusion of N as an interstitial along grain boundaries of NiSi2 (fluorite), in which the boundary changes"], "method": "Plane-wave PAW r²SCAN, at a cutoff of 510 eV, with no spin–orbit coupling, zero-point energy, tunnelling or entropy. The periodic cell has 252 sites and one defect, 10.8 Å from its images. Its size is fixed, as are the atoms at its second boundary, 12.9 Å away. The perfect crystal's cell has 96 sites, and meshes that are about as dense. A learned potential proposed the defect's forms and the hops between them, some of several atoms at once, within about 4.5 Å of the boundary. An optimiser of ours then relaxed on r²SCAN's forces the forms that might be lowest, and the forms and saddles of the lowest routes, aiming at 0.03 eV/Å, on 3 k-points and with a Gaussian smearing of 0.25 eV. Those runs had no spin. For some lesser hop it found only a path that stays under the route's top, and no saddle. Hops in which atoms pass from site to site in a ring round the cell, or that take an antisite about half its width from the rest of the defect, were left out. Each relaxed hop was traced from end to end, in steps that move no atom by more than about 1 Å, so a short one may have no points but its ends and its top. No frequencies were calculated. Each energy is a single point on 19 k-points, with a search for lower electronic states, extrapolated from a smearing of 0.15 eV. There the program solves a few k-points and interpolates to the rest, and the search's trials take a coarser mesh. The other methods are such single points on r²SCAN's deciding structures, on 19 k-points, scaled to their own volume of NiSi2: PBEsol (480 eV, lengths × 1.0007) and RPBE (480 eV, lengths × 1.0174). Lengths, charges and moments are r²SCAN's. A route is a chain of hops that carries N on without end, at least partly along the named direction, and its migration barrier is its highest point over that defect's lowest form. Each migration barrier counts from the lowest state in its own cell, so where the boundary binds the mover it can have a higher one than the crystal and still carry more.", "known_errors": "In random cases without a gap, a second search, twice as hard and on another potential, changed the easiest direction's value by 0.03 eV on average (2% of the mean value), and by over 0.1 eV in 4 of 32, and the other direction's by 0.02 eV on average (1% of the mean value), and by over 0.1 eV in 3 of 32. In tests, mostly of metals' grain boundaries, a new search in a cell of about twice the area changed the easiest direction's value by 0.15 eV on average (8% of the mean value), and by over 0.1 eV in 7 of 12, and the other direction's by 0.13 eV on average (6% of the mean value), and by over 0.1 eV in 3 of 11. One ordered boundary or interface at 0 K isn't a real one, which is more disordered and has many routes. ", "lab_check": "Too few measurements could be compared to pass or fail our migration barriers in conducting compounds. The mean error of r²SCAN was 1.56 eV for 3 loosely measured activation energies of guests in films of TiN (205% of their size, with all of ours too high). Such measurements disagree widely, and a film may have open gaps between its grains.", "clean_boundary": {"method": "r²SCAN", "crystal": "fluorite", "sigma": 5, "disorientation_deg": 36.87, "energy_J_m2": 0.953, "excess_volume_A": 0.22, "roomiest_hole_radius_A": 2.45, "roomiest_hole_radius_in_the_bulk_A": 2.33, "repeat_in_coincidence_cells": 2, "found_by": "A search of 6,243 trials on interatomic potentials, ranked by the learned PET-MAD, varied the grains' slide, the boundary's number of atoms and its repeat, at the crystal's composition. r²SCAN relaxed the lowest candidates, and this is the lowest of those that ended soundly, or the simplest that ties with it. Another form lies within 3% of its energy.", "parted_faces": "That work of separation is to the faces that its cut leaves. "}, "in_the_perfect_crystal": [{"defect": "N as an interstitial", "searched": {"PET-MAD": {"starts": 23, "forms": 2, "paths": 53}, "r²SCAN": {"forms": 2, "paths": 2, "further_tops_looked_at": 3}}, "forms": [{"form": "A", "N": {"neighbours_A": {"Si": [1.67, 1.67], "Ni": [1.84]}, "next_atom_beyond_those_A": 2.63, "Voronoi_volume_A3": 11.2, "Bader_charge_e": -2.07}, "over_the_lowest_form_eV": {"r²SCAN": 0.0}}], "main_hops": [{"hop": 1, "between_forms": ["A", "A"], "atoms_that_move_A": [["N", 2.27]], "N_at_the_top": {"neighbours_A": {"Si": [1.65, 1.65], "Ni": [2.09, 2.09]}, "next_atom_beyond_those_A": 2.89, "Voronoi_volume_A3": 10.9, "Bader_charge_e": -2.14}, "top_over_its_two_ends_eV": {"r²SCAN": [0.41, 0.41]}, "top_over_the_lowest_form_eV": {"r²SCAN": 0.41}}], "lowest_route_in_any_direction": {"hops_in_a_repeat": 2, "repeat_A": 3.8, "highest_hop": 1, "migration_barrier_eV": {"r²SCAN": 0.41, "PBEsol": 0.35, "RPBE": 0.33}}}], "at_the_boundary": [{"defect": "N as an interstitial", "searched": {"PET-MAD": {"starts": 201, "forms": 163, "paths": 1469}, "r²SCAN": {"forms": 21, "paths": 24, "further_tops_looked_at": 15}}, "forms": [{"form": "A", "N": {"height_A": 1.29, "neighbours_A": {"Si": [1.78, 1.8, 1.81], "Ni": [2.07]}, "next_atom_beyond_those_A": 3.05, "Voronoi_volume_A3": 10.8, "Bader_charge_e": -2.29}, "over_the_lowest_form_eV": {"r²SCAN": 0.0}}, {"form": "B", "N": {"height_A": 0.18, "neighbours_A": {"Si": [1.87, 1.89, 1.89, 1.93], "Ni": [2.26]}, "next_atom_beyond_those_A": 3.21, "Voronoi_volume_A3": 11.1, "Bader_charge_e": -2.38}, "atoms_between_sites": ["N", "Si", "Si"], "host_atoms_well_off_their_sites": 2, "over_the_lowest_form_eV": {"r²SCAN": 1.22}}, {"form": "C", "N": {"height_A": 0.25, "neighbours_A": {"Si": [1.72, 1.74, 1.86], "Ni": [2.0]}, "next_atom_beyond_those_A": 2.81, "Voronoi_volume_A3": 10.1, "Bader_charge_e": -2.31}, "over_the_lowest_form_eV": {"r²SCAN": 1.31}}, {"form": "D", "N": {"height_A": 0.44, "neighbours_A": {"Si": [1.82, 1.83, 1.84], "Ni": [1.99]}, "next_atom_beyond_those_A": 3.06, "Voronoi_volume_A3": 11.2, "Bader_charge_e": -2.23}, "atoms_between_sites": ["N", "Si", "Si"], "host_atoms_well_off_their_sites": 2, "over_the_lowest_form_eV": {"r²SCAN": 1.32}}, {"form": "E", "N": {"height_A": 0.21, "neighbours_A": {"Si": [1.79, 1.85, 1.89, 1.89]}, "next_atom_beyond_those_A": 2.76, "Voronoi_volume_A3": 10.3, "Bader_charge_e": -2.43}, "over_the_lowest_form_eV": {"r²SCAN": 1.47}}, {"form": "F", "N": {"height_A": 0.05, "neighbours_A": {"Si": [1.76, 1.81, 1.81], "Ni": [2.2]}, "next_atom_beyond_those_A": 2.87, "Voronoi_volume_A3": 11.2, "Bader_charge_e": -2.24}, "atoms_between_sites": ["N", "Si", "Si", "Si"], "host_atoms_well_off_their_sites": 3, "over_the_lowest_form_eV": {"r²SCAN": 1.81}}, {"form": "G", "N": {"height_A": 0.6, "neighbours_A": {"Si": [1.8, 1.81, 1.82], "Ni": [2.17]}, "next_atom_beyond_those_A": 2.83, "Voronoi_volume_A3": 11.7, "Bader_charge_e": -2.19}, "atoms_between_sites": ["N", "Si", "Si"], "host_atoms_well_off_their_sites": 2, "over_the_lowest_form_eV": {"r²SCAN": 2.0}}], "main_hops": [{"hop": 1, "between_forms": ["C", "A"], "atoms_that_move_A": [["N", 2.01]], "N_at_the_top": {"height_A": 0.68, "neighbours_A": {"Si": [1.71, 1.76, 2.24], "Ni": [1.95]}, "next_atom_beyond_those_A": 2.69, "Voronoi_volume_A3": 11.5, "Bader_charge_e": -2.13}, "top_over_its_two_ends_eV": {"r²SCAN": [0.7, 2.0]}, "top_over_the_lowest_form_eV": {"r²SCAN": 2.0}}, {"hop": 2, "between_forms": ["F", "D"], "atoms_that_move_A": [["N", 1.67], ["Si", 0.9]], "N_at_the_top": {"height_A": 0.59, "neighbours_A": {"Si": [1.79, 1.82, 1.82], "Ni": [2.16]}, "next_atom_beyond_those_A": 2.82, "Voronoi_volume_A3": 11.7, "Bader_charge_e": -2.19}, "top": "A saddle that converged only to 0.15 eV/Å.", "top_over_its_two_ends_eV": {"r²SCAN": [0.21, 0.7]}, "top_over_the_lowest_form_eV": {"r²SCAN": 2.02}}, {"hop": 3, "between_forms": ["E", "C"], "atoms_that_move_A": [["N", 1.77]], "N_at_the_top": {"height_A": 0.45, "neighbours_A": {"Si": [1.65, 1.67], "Ni": [1.98]}, "next_atom_beyond_those_A": 2.4, "Voronoi_volume_A3": 11.2, "Bader_charge_e": -2.17}, "top_over_its_two_ends_eV": {"r²SCAN": [0.68, 0.84]}, "top_over_the_lowest_form_eV": {"r²SCAN": 2.14}}, {"hop": 4, "between_forms": ["G", "B"], "atoms_that_move_A": [["N", 1.87]], "N_at_the_top": {"height_A": 0.09, "neighbours_A": {"Si": [1.71, 1.73]}, "next_atom_beyond_those_A": 2.11, "Voronoi_volume_A3": 12.3, "Bader_charge_e": -2.01}, "top_over_its_two_ends_eV": {"r²SCAN": [0.23, 1.0]}, "top_over_the_lowest_form_eV": {"r²SCAN": 2.23}}], "lowest_route_along_[001]": {"hops_in_a_repeat": 11, "repeat_A": {"[001]": 2.69, "[1-20]": 6.02}, "highest_hop": 4, "migration_barrier_eV": {"r²SCAN": 2.23, "PBEsol": 1.88, "RPBE": 1.79}}, "lowest_route_along_[1-20]": {"hops_in_a_repeat": 11, "repeat_A": {"[001]": 2.69, "[1-20]": 6.02}, "highest_hop": 4, "migration_barrier_eV": {"r²SCAN": 2.23, "PBEsol": 1.88, "RPBE": 1.79}}}], "result": {"in the perfect crystal": {"migration_barrier_eV": {"r²SCAN": 0.41, "PBEsol": 0.35, "RPBE": 0.33}}, "along [001]": {"migration_barrier_eV": {"r²SCAN": 2.23, "PBEsol": 1.88, "RPBE": 1.79}}, "along [1-20]": {"migration_barrier_eV": {"r²SCAN": 2.23, "PBEsol": 1.88, "RPBE": 1.79}}, "segregation_energy_eV_negative_if_bound": {"r²SCAN": -2.69, "PBEsol": -2.45, "RPBE": -2.27}, "easiest_top_over_the_lowest_state_in_the_perfect_crystal_eV": {"r²SCAN": -0.46, "PBEsol": -0.57, "RPBE": -0.48}, "easiest_direction_less_the_perfect_crystal_eV": {"r²SCAN": 1.81, "PBEsol": 1.52, "RPBE": 1.46}, "agreement": "The methods agree on the sign. In r²SCAN, PBEsol and RPBE the migration barrier is higher along the boundary. They span 0.35 eV, or 19% of the largest.", "with_the_segregation_energy_counted": {"about": "That difference plus the segregation energy is the change in the activation energy of the flux that this defect carries, while it's dilute and in equilibrium with the perfect crystal. A strongly bound one soon fills its sites, and then gains less. Another defect may carry more.", "easiest_direction_less_the_perfect_crystal_eV": {"r²SCAN": -0.88, "PBEsol": -0.92, "RPBE": -0.8}, "agreement": "The methods agree on the sign. In r²SCAN, PBEsol and RPBE that flux has a lower activation energy along the boundary. They span 0.12 eV, or 13% of the largest."}, "log10_rates": {"about": "The common logarithm of (kT/h) exp(−E/kT), per second, with that migration barrier as E. The prefactor is assumed, and entropies and correlation are left out, so it may be off by a few powers of ten. It's for a defect that is already there.", "at_100_C": {"easiest direction": {"r²SCAN": -17.2, "PBEsol": -12.5, "RPBE": -11.3, "spread": 5.9}, "perfect crystal": {"r²SCAN": 7.4, "PBEsol": 8.2, "RPBE": 8.4, "spread": 1.0}}, "at_400_C": {"easiest direction": {"r²SCAN": -3.5, "PBEsol": -0.9, "RPBE": -0.3, "spread": 3.2}, "perfect crystal": {"r²SCAN": 10.1, "PBEsol": 10.5, "RPBE": 10.7, "spread": 0.6}}}}, "structures": {"of": "N as an interstitial, at the boundary, relaxed in r²SCAN", "cell_A": [[10.7722, 0.0, 0.0], [5.3861, 12.0437, 0.0], [0.0, 0.0, 25.7388]], "boundary_at_z_A": 12.87, "symbols": "Ni Si Si Si Si Ni Si Si Si Ni Ni Ni Si Si Si Si Ni Ni Si Si Si Ni Si Si Si Si Ni Si Si Si Ni Ni Ni Si Si Si Si Ni Ni Si Si Si Si Si Si Si Ni Ni Si Si Si Si Ni Ni Si Si Si Si Ni Ni Si Si Si Si Ni Ni Si Si Si Si Ni Ni Si Si Si Si Ni Ni Si Si Si Si Ni Ni Si Si Si Si Ni Ni Si Si Si Ni Si Si Si Si Ni Si Si Si Ni Ni Ni Si Si Si Si Ni Ni Si Si Si Si Ni Ni Si Si Si Si Ni Ni Si Si Si Si Ni Ni Si Si Si Si Ni Ni Si Si Si Si Ni Ni Si Si Si Si Ni Ni Si Si Si Si Ni Ni Si Si Si Si Ni Ni Si Si Si Si Ni Ni Si Si Si Si Ni Ni Si Si Si Si Ni Ni Si Si Si Si Ni Ni Si Si Si Si Ni Ni Si Si Si Si Ni Ni Si Si Si Ni Si Si Si Si Ni Si Si Si Ni Ni Ni Si Si Si Si Ni Ni Si Si Si Si Ni Ni Si Si Si Si Ni Ni Si Si Si Si Ni Ni Si Si Si Si Ni Ni Si Si Si Si Ni Ni Si Si Si Si Ni Ni N", "lowest_form_A": [[2.7, 5.97, 0.09], [1.38, 4.05, 0.1], [4.01, 4.06, 0.12], [-1.51, 4.12, 0.16], [4.1, 9.95, 0.28], [7.93, 6.08, 0.41], [1.2, 1.73, 1.26], [6.46, 7.84, 1.29], [1.62, 7.74, 1.3], [4.0, 7.81, 1.36], [-0.06, 3.63, 1.92], [2.58, 9.78, 1.99], [3.99, 5.5, 23.76], [6.82, 5.53, 23.78], [1.36, 5.6, 23.8], [-1.44, 5.64, 23.81], [2.78, 9.78, 24.13], [-0.1, 3.77, 24.14], [6.92, 7.82, 24.72], [3.88, 7.79, 24.83], [2.76, 2.06, 25.24], [10.78, 11.99, 0.09], [9.46, 10.07, 0.1], [12.09, 10.08, 0.12], [6.57, 10.14, 0.16], [12.18, 15.97, 0.28], [16.01, 12.1, 0.41], [9.27, 7.75, 1.26], [14.54, 13.86, 1.29], [9.7, 13.76, 1.3], [12.08, 13.83, 1.36], [8.02, 9.65, 1.92], [10.65, 15.8, 1.99], [12.07, 11.52, 23.76], [14.9, 11.56, 23.78], [9.44, 11.62, 23.8], [6.64, 11.66, 23.81], [10.86, 15.8, 24.13], [7.97, 9.79, 24.14], [15.0, 13.84, 24.72], [11.96, 13.81, 24.83], [10.84, 8.08, 25.24], [3.98, 5.64, 2.28], [1.37, 5.44, 2.3], [-1.4, 5.47, 2.35], [6.72, 5.47, 2.42], [0.01, 7.22, 3.01], [5.45, 7.23, 3.22], [4.02, 9.01, 3.6], [1.34, 3.0, 3.64], [4.01, 3.02, 3.69], [-1.32, 3.01, 3.73], [2.66, 4.85, 4.13], [5.4, 10.85, 4.2], [1.34, 6.62, 4.82], [-1.31, 6.6, 4.82], [4.02, 6.59, 4.86], [6.77, 6.59, 4.88], [2.68, 8.4, 5.49], [0.06, 2.36, 5.49], [4.03, 4.2, 5.96], [4.05, 10.2, 6.0], [1.38, 4.2, 5.98], [-1.32, 4.18, 5.99], [0.04, 5.97, 6.62], [5.37, 5.95, 6.66], [6.74, 7.76, 7.16], [1.37, 1.73, 7.26], [4.04, 7.76, 7.28], [1.37, 7.77, 7.29], [5.41, 9.58, 7.76], [2.71, 3.55, 7.73], [-1.3, 5.33, 8.39], [1.38, 5.34, 8.4], [6.72, 5.29, 8.42], [4.05, 5.31, 8.47], [0.01, 1.08, 9.05], [2.7, 7.11, 9.08], [6.78, 8.91, 9.52], [1.37, 2.93, 9.54], [4.1, 8.9, 9.66], [1.35, 8.97, 9.64], [0.06, 4.72, 10.21], [5.38, 4.65, 10.21], [1.39, 6.53, 10.9], [-1.28, 6.56, 10.6], [4.03, 6.39, 10.94], [6.79, 6.34, 10.7], [2.62, 2.23, 11.26], [5.56, 8.16, 11.27], [-1.61, 4.22, 11.76], [1.58, 4.24, 11.94], [2.63, 9.94, 12.37], [2.7, 6.08, 12.96], [4.05, 7.98, 12.97], [1.36, 7.97, 13.0], [6.83, 7.99, 13.12], [1.25, 2.1, 13.13], [-2.61, 6.17, 13.61], [4.16, 10.32, 14.15], [-1.1, 4.25, 14.1], [3.77, 4.3, 14.16], [1.37, 4.24, 14.2], [5.38, 8.45, 14.85], [2.8, 2.26, 14.84], [1.41, 6.4, 15.17], [4.0, 6.6, 15.2], [6.73, 6.62, 15.34], [-1.29, 6.62, 15.4], [5.35, 4.81, 15.92], [-0.05, 4.8, 16.09], [1.37, 3.03, 16.46], [4.01, 9.07, 16.56], [1.4, 9.05, 16.6], [6.7, 9.04, 16.63], [2.72, 7.18, 17.04], [-0.01, 1.19, 17.06], [4.04, 5.42, 17.73], [6.7, 5.44, 17.72], [1.35, 5.44, 17.76], [-1.38, 5.45, 17.77], [2.7, 3.64, 18.37], [5.32, 9.68, 18.39], [1.35, 7.83, 18.87], [1.33, 1.84, 18.86], [4.01, 7.83, 18.89], [6.7, 7.86, 18.92], [5.37, 6.06, 19.52], [-0.0, 6.08, 19.55], [-1.36, 4.29, 20.12], [4.0, 10.3, 20.15], [1.34, 4.27, 20.15], [4.02, 4.26, 20.16], [-0.03, 2.46, 20.62], [2.68, 8.45, 20.65], [6.71, 6.69, 21.31], [4.03, 6.67, 21.32], [-1.35, 6.73, 21.34], [1.31, 6.7, 21.37], [5.38, 10.96, 21.9], [2.68, 4.9, 21.95], [-1.38, 3.1, 22.41], [4.05, 9.08, 22.43], [1.3, 3.09, 22.51], [4.04, 3.05, 22.51], [5.38, 7.29, 23.11], [-0.04, 7.33, 23.14], [12.06, 11.66, 2.29], [9.45, 11.46, 2.31], [6.68, 11.49, 2.36], [14.8, 11.49, 2.42], [8.09, 13.24, 3.01], [13.54, 13.25, 3.22], [12.1, 15.03, 3.59], [9.43, 9.03, 3.62], [12.09, 9.04, 3.69], [6.75, 9.04, 3.71], [10.74, 10.88, 4.15], [13.49, 16.87, 4.19], [9.41, 12.64, 4.83], [6.77, 12.62, 4.83], [12.12, 12.61, 4.88], [14.84, 12.61, 4.9], [10.77, 14.41, 5.48], [8.14, 8.41, 5.43], [12.11, 10.23, 5.99], [12.13, 16.21, 5.99], [9.45, 10.23, 5.99], [6.76, 10.2, 6.0], [8.1, 11.99, 6.64], [13.47, 11.98, 6.68], [14.84, 13.76, 7.26], [9.47, 7.78, 7.17], [12.12, 13.78, 7.28], [9.46, 13.78, 7.28], [13.5, 15.6, 7.76], [10.78, 9.6, 7.77], [6.76, 11.36, 8.43], [9.43, 11.37, 8.44], [14.82, 11.32, 8.47], [12.16, 11.33, 8.5], [8.09, 7.13, 8.86], [10.79, 13.12, 9.08], [14.86, 14.95, 9.55], [9.4, 8.96, 9.54], [12.16, 14.94, 9.64], [9.4, 14.96, 9.61], [8.09, 10.74, 10.25], [13.52, 10.69, 10.27], [9.49, 12.53, 10.9], [6.66, 12.5, 10.93], [12.12, 12.43, 10.95], [14.91, 12.37, 10.96], [10.66, 8.29, 11.27], [13.58, 14.24, 11.26], [6.55, 10.18, 11.83], [9.59, 10.26, 11.97], [10.74, 16.02, 12.38], [10.79, 12.1, 12.98], [12.1, 14.03, 12.97], [9.48, 14.02, 12.98], [14.98, 13.9, 13.03], [9.43, 8.15, 13.22], [5.57, 11.91, 13.25], [12.25, 16.37, 14.19], [7.02, 10.2, 14.16], [11.88, 10.34, 14.18], [9.47, 10.25, 14.24], [13.53, 14.45, 14.78], [10.95, 8.32, 14.91], [9.48, 12.43, 15.16], [12.1, 12.65, 15.17], [14.88, 12.6, 15.22], [6.75, 12.59, 15.28], [13.46, 10.88, 15.9], [8.01, 10.83, 16.1], [9.45, 9.06, 16.48], [12.12, 15.06, 16.51], [9.43, 15.04, 16.56], [14.79, 15.06, 16.59], [10.8, 13.22, 17.0], [8.06, 7.23, 17.14], [12.13, 11.46, 17.71], [14.78, 11.48, 17.72], [9.43, 11.48, 17.75], [6.7, 11.47, 17.78], [10.78, 9.68, 18.37], [13.4, 15.69, 18.36], [9.44, 13.86, 18.86], [9.42, 7.88, 18.9], [12.09, 13.85, 18.86], [14.79, 13.87, 18.87], [13.44, 12.09, 19.51], [8.08, 12.11, 19.54], [6.72, 10.32, 20.13], [12.09, 16.31, 20.14], [9.42, 10.3, 20.16], [12.1, 10.29, 20.17], [8.05, 8.49, 20.66], [10.76, 14.47, 20.64], [14.78, 12.71, 21.3], [12.11, 12.7, 21.31], [6.73, 12.75, 21.34], [9.39, 12.72, 21.37], [13.46, 16.97, 21.9], [10.76, 10.93, 21.95], [6.7, 9.13, 22.42], [12.13, 15.1, 22.43], [9.39, 9.12, 22.52], [12.12, 9.08, 22.52], [13.46, 13.32, 23.11], [8.04, 13.36, 23.14], [-2.55, 5.75, 11.58]], "top_of_the_easiest_route_A": [[2.7, 5.97, 0.09], [1.38, 4.05, 0.1], [4.01, 4.06, 0.12], [-1.51, 4.12, 0.16], [4.1, 9.95, 0.28], [7.93, 6.08, 0.41], [1.2, 1.73, 1.26], [6.46, 7.84, 1.29], [1.62, 7.74, 1.3], [4.0, 7.81, 1.36], [-0.06, 3.63, 1.92], [2.58, 9.78, 1.99], [3.99, 5.5, 23.76], [6.82, 5.53, 23.78], [1.36, 5.6, 23.8], [-1.44, 5.64, 23.81], [2.78, 9.78, 24.13], [-0.1, 3.77, 24.14], [6.92, 7.82, 24.72], [3.88, 7.79, 24.83], [2.76, 2.06, 25.24], [10.78, 11.99, 0.09], [9.46, 10.07, 0.1], [12.09, 10.08, 0.12], [6.57, 10.14, 0.16], [12.18, 15.97, 0.28], [16.01, 12.1, 0.41], [9.27, 7.75, 1.26], [14.54, 13.86, 1.29], [9.7, 13.76, 1.3], [12.08, 13.83, 1.36], [8.02, 9.65, 1.92], [10.65, 15.8, 1.99], [12.07, 11.52, 23.76], [14.9, 11.56, 23.78], [9.44, 11.62, 23.8], [6.64, 11.66, 23.81], [10.86, 15.8, 24.13], [7.97, 9.79, 24.14], [15.0, 13.84, 24.72], [11.96, 13.81, 24.83], [10.84, 8.08, 25.24], [3.99, 5.64, 2.28], [1.37, 5.44, 2.3], [-1.4, 5.47, 2.36], [6.72, 5.47, 2.42], [0.01, 7.23, 2.99], [5.46, 7.24, 3.21], [4.02, 9.02, 3.59], [1.34, 3.0, 3.65], [4.01, 3.02, 3.68], [-1.31, 3.01, 3.75], [2.66, 4.86, 4.13], [5.4, 10.86, 4.19], [1.34, 6.63, 4.79], [-1.31, 6.61, 4.8], [4.03, 6.6, 4.86], [6.78, 6.6, 4.88], [2.68, 8.41, 5.47], [0.06, 2.38, 5.53], [4.04, 4.21, 5.96], [4.04, 10.21, 5.98], [1.38, 4.22, 5.99], [-1.32, 4.2, 6.02], [0.03, 6.0, 6.58], [5.39, 5.96, 6.64], [6.75, 7.77, 7.22], [1.36, 1.74, 7.3], [4.05, 7.78, 7.24], [1.36, 7.79, 7.26], [5.4, 9.6, 7.73], [2.74, 3.58, 7.75], [-1.33, 5.38, 8.39], [1.37, 5.38, 8.36], [6.77, 5.35, 8.41], [4.08, 5.35, 8.44], [0.0, 1.08, 9.11], [2.72, 7.14, 9.04], [6.77, 8.98, 9.51], [1.34, 2.95, 9.56], [4.07, 8.98, 9.61], [1.32, 8.95, 9.65], [0.05, 4.75, 10.06], [5.47, 4.71, 10.22], [1.37, 6.52, 10.81], [-1.3, 6.12, 11.39], [4.07, 6.52, 10.82], [6.9, 6.5, 10.81], [2.68, 2.38, 11.31], [5.49, 8.25, 11.24], [-3.74, 4.27, 11.86], [1.25, 4.28, 11.98], [2.59, 9.92, 12.37], [2.79, 5.98, 12.74], [4.02, 7.96, 12.98], [1.4, 7.88, 12.99], [6.8, 7.98, 13.06], [1.27, 2.01, 13.14], [-2.75, 6.05, 13.44], [4.16, 10.3, 14.12], [-1.28, 4.34, 14.15], [3.76, 4.29, 14.28], [1.47, 4.32, 14.3], [5.4, 8.44, 14.83], [2.79, 2.22, 14.84], [1.41, 6.4, 15.27], [4.03, 6.61, 15.24], [6.72, 6.59, 15.31], [-1.35, 6.57, 15.34], [5.35, 4.78, 15.89], [-0.1, 4.79, 16.11], [1.36, 3.02, 16.46], [4.03, 9.06, 16.55], [1.37, 9.01, 16.57], [6.7, 9.02, 16.63], [2.73, 7.19, 17.06], [-0.03, 1.15, 17.05], [4.04, 5.4, 17.72], [6.7, 5.41, 17.71], [1.34, 5.44, 17.77], [-1.39, 5.44, 17.81], [2.68, 3.63, 18.36], [5.32, 9.66, 18.39], [1.36, 7.83, 18.88], [1.32, 1.82, 18.86], [4.02, 7.82, 18.9], [6.7, 7.84, 18.9], [5.37, 6.04, 19.51], [-0.0, 6.08, 19.57], [-1.36, 4.28, 20.13], [4.01, 10.29, 20.15], [1.34, 4.26, 20.16], [4.01, 4.24, 20.16], [-0.03, 2.44, 20.63], [2.68, 8.44, 20.66], [6.71, 6.68, 21.3], [4.03, 6.66, 21.31], [-1.35, 6.72, 21.35], [1.31, 6.7, 21.38], [5.38, 10.95, 21.9], [2.68, 4.9, 21.95], [-1.38, 3.09, 22.41], [4.05, 9.08, 22.43], [1.3, 3.08, 22.51], [4.04, 3.05, 22.51], [5.38, 7.29, 23.11], [-0.04, 7.33, 23.14], [12.06, 11.66, 2.29], [9.45, 11.46, 2.31], [6.68, 11.49, 2.36], [14.8, 11.5, 2.42], [8.08, 13.25, 3.02], [13.55, 13.26, 3.22], [12.1, 15.03, 3.59], [9.42, 9.03, 3.64], [12.08, 9.05, 3.68], [6.75, 9.04, 3.72], [10.74, 10.89, 4.15], [13.49, 16.88, 4.2], [9.4, 12.64, 4.83], [6.76, 12.63, 4.84], [12.12, 12.62, 4.87], [14.85, 12.63, 4.92], [10.77, 14.41, 5.46], [8.14, 8.4, 5.48], [12.11, 10.24, 5.99], [12.13, 16.21, 5.98], [9.45, 10.24, 6.01], [6.75, 10.22, 6.0], [8.08, 12.0, 6.65], [13.47, 11.99, 6.68], [14.84, 13.78, 7.31], [9.47, 7.78, 7.24], [12.11, 13.78, 7.25], [9.45, 13.78, 7.25], [13.48, 15.6, 7.76], [10.79, 9.62, 7.78], [6.74, 11.38, 8.44], [9.43, 11.37, 8.44], [14.81, 11.34, 8.48], [12.15, 11.36, 8.5], [8.1, 7.16, 8.98], [10.77, 13.14, 9.07], [14.81, 15.0, 9.66], [9.43, 8.96, 9.57], [12.16, 14.93, 9.57], [9.45, 15.0, 9.56], [8.08, 10.79, 10.24], [13.48, 10.72, 10.27], [9.47, 12.55, 10.91], [6.7, 12.57, 10.97], [12.08, 12.43, 10.95], [14.84, 12.45, 10.98], [10.66, 8.19, 11.28], [13.44, 14.29, 11.33], [6.58, 10.2, 11.83], [9.52, 10.18, 11.96], [9.47, 16.22, 11.92], [10.71, 11.95, 12.9], [11.97, 13.98, 13.06], [9.56, 14.01, 13.07], [15.02, 13.93, 13.0], [9.36, 8.03, 13.17], [5.58, 11.88, 13.16], [12.16, 16.27, 14.2], [6.99, 10.19, 14.17], [11.83, 10.28, 14.17], [9.44, 10.18, 14.24], [13.56, 14.46, 14.75], [10.91, 8.23, 14.86], [9.48, 12.38, 15.16], [12.1, 12.6, 15.16], [14.88, 12.58, 15.17], [6.73, 12.56, 15.28], [13.45, 10.85, 15.87], [8.0, 10.81, 16.09], [9.44, 9.04, 16.47], [12.15, 15.03, 16.54], [9.43, 15.0, 16.58], [14.8, 15.03, 16.6], [10.81, 13.19, 17.0], [8.05, 7.2, 17.1], [12.13, 11.43, 17.7], [14.77, 11.45, 17.71], [9.43, 11.46, 17.74], [6.7, 11.46, 17.78], [10.78, 9.65, 18.35], [13.41, 15.67, 18.39], [9.44, 13.84, 18.86], [9.41, 7.86, 18.89], [12.09, 13.83, 18.88], [14.79, 13.85, 18.87], [13.44, 12.06, 19.51], [8.08, 12.1, 19.54], [6.72, 10.31, 20.13], [12.09, 16.3, 20.15], [9.42, 10.29, 20.15], [12.1, 10.27, 20.16], [8.05, 8.48, 20.64], [10.75, 14.46, 20.65], [14.78, 12.7, 21.3], [12.11, 12.68, 21.31], [6.74, 12.74, 21.34], [9.39, 12.72, 21.37], [13.46, 16.97, 21.91], [10.75, 10.92, 21.95], [6.7, 9.12, 22.42], [12.13, 15.1, 22.43], [9.38, 9.11, 22.51], [12.12, 9.07, 22.52], [13.45, 13.31, 23.11], [8.04, 13.35, 23.14], [-0.11, 4.73, 12.96]]}, "run_times": ["search for forms and paths on the learned potential PET-MAD (253 atoms): 11,570 s on 16 vCPUs (Intel Xeon).", "r²SCAN relaxations of forms, paths and saddles in the DFT code, 51 runs (253 atoms): 135 to 5,030 s each on 16 vCPUs (AMD EPYC, AMD EPYC 9755, Intel Xeon, Intel Xeon 6975P-C, Intel Xeon Platinum 8124M, Intel Xeon Platinum 8375C, Intel Xeon Platinum 8488C).", "search for forms and paths on the learned potential PET-MAD, 23 runs (97 to 253 atoms): 3 to 9,213 s each on 8 vCPUs (AMD EPYC, AMD EPYC 9755, Intel Xeon).", "r²SCAN single point, with a search for lower electronic states, in the DFT code, 12 runs (252 to 253 atoms): 59 to 73 s each on one H100.", "PBEsol stresses of the perfect crystal, for its lattice, in the DFT code (3 atoms): 6 s on 16 vCPUs (AMD EPYC).", "PBEsol single point, with a search for lower electronic states, in the DFT code, 3 runs (252 to 253 atoms): 34 to 35 s each on one H100.", "RPBE stresses of the perfect crystal, for its lattice, in the DFT code (3 atoms): 6 s on 16 vCPUs (AMD EPYC).", "RPBE single point, with a search for lower electronic states, in the DFT code, 3 runs (252 to 253 atoms): 36 to 44 s each on one H100.", "r²SCAN relaxations of forms, paths and saddles in the DFT code, 7 runs (97 atoms): 65 to 1,373 s each on 8 vCPUs (AMD EPYC, Intel Xeon).", "r²SCAN single point, with a search for lower electronic states, in the DFT code, 3 runs (96 to 97 atoms): 501 to 725 s each on 8 vCPUs (AMD EPYC, Intel Xeon).", "PBEsol single point, with a search for lower electronic states, in the DFT code, 3 runs (96 to 97 atoms): 236 to 284 s each on 8 vCPUs (AMD EPYC, Intel Xeon).", "RPBE single point, with a search for lower electronic states, in the DFT code, 3 runs (96 to 97 atoms): 290 to 394 s each on 8 vCPUs (AMD EPYC, AMD EPYC 9755, Intel Xeon)."]}